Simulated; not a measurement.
{"formula": "Sr4BiNTe", "space_group": "I4mm", "property": "effective masses", "method": {"name": "r²SCAN+rVV10 without spin–orbit coupling or phonons, as the bare bands' conductivity masses, averaged over each edge's carriers at 300 K", "program": "The DFT code and BoltzTraP2 26.3.1", "known_error": "Without spin–orbit coupling, masses in compounds of Tl, Pb, Bi, Po or At can be far off, and in our tests on two lead chalcogenides were about four times the measured ones or more."}, "notes": ["A carrier's mass is the harmonic mean over directions.", "The distance to the next band is the least at one k-point, among the states within 0.1 eV of the edge.", "Spin–orbit coupling on its heavy atoms can change the masses markedly.", "Spin–orbit coupling splits a degenerate valence top, and can make the holes' density-of-states mass lighter.", "Coordinates of k are in the reciprocal axes of the conventional cell.", "The remaining notes are on the crystal's structure and ground state.", "Without spin–orbit coupling, the gap in r²SCAN+rVV10 of a compound of Pb, Bi or Po can be far wider than the real one, as it is in PbTe and Bi₂Te₃.", "With spin–orbit coupling a gap in r²SCAN+rVV10 is usually too narrow, so it needn't be nearer the real one than the gap without."], "structure": {"cell": {"a": 5.073, "c": 17.073}, "sites": [["Sr", "2a", 0, 0, 0], ["Sr", "2a", 0, 0, 0.3198], ["Sr", "4b", 0, 0.5, 0.1603], ["Bi", "2a", 0, 0, 0.8003], ["N", "2a", 0, 0, 0.1457], ["Te", "2a", 0, 0, 0.5173]], "relaxed_in": "r²SCAN+rVV10", "starting_structure": "a calculated one, made by putting other elements into a structure from the Materials Project or the Crystallography Open Database and relaxing it with the learned potential PET-OMat"}, "values": {"electron_mass_mₑ": 0.34, "electron_masses_by_direction_mₑ": {"in the ab plane": 0.25, "along c": 0.96}, "electron_density_of_states_mass_mₑ": 0.38, "effective_density_of_conduction_states_at_300_K_per_cm3": 5.9e+18, "conduction_bottom_at": "zone-boundary point k = (0, 0, 1)", "distance_to_the_next_conduction_band_eV": 0.51, "hole_mass_mₑ": 0.83, "hole_masses_by_direction_mₑ": {"in the ab plane": 0.65, "along c": 2.0}, "hole_density_of_states_mass_mₑ": 1.3, "effective_density_of_valence_states_at_300_K_per_cm3": 3.9e+19, "valence_top_at": "Γ", "distance_to_the_next_valence_band_eV": 0.0}, "ground_state": {"method": "r²SCAN+rVV10", "program": "dft", "energy_above_hull_meV_per_atom": 31, "magnetic_order": "none"}, "notes_on_the_results": {"notes": ["Two bands meet at the valence top."]}, "run_times": {"this_property": ["r²SCAN+rVV10 single point with band energies (7 atoms, 100 k-points, bands at 30 k-points): 18 s on 4 vCPUs (AMD EPYC).", "r²SCAN+rVV10 single point with band energies, 5 runs (7 atoms, 100 k-points): from 10 s (bands at 113 k-points) to 16 s (bands at 320 k-points) on 16 vCPUs (AMD EPYC), summing to 62 s.", "BoltzTraP2, band interpolation and Boltzmann transport (7 atoms, 6 bands, 322 irreducible k-points): 12 s on 4 vCPUs (AMD EPYC).", "Together these used 19 vCPU-minutes."]}}